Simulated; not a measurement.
{"formula": "MnO", "space_group": "R-3m", "property": "sound speeds, the Debye temperature, and rough estimates of the thermal conductivity", "method": {"name": "Christoffel's equation for sound, starting from the crystal as relaxed in rVV10", "program": "VASP 6.6.1", "run_in": "rVV10", "by_quantity": ["Debye temperature, longitudinal speed of sound, transverse speed of sound: rVV10, from the elastic constants"], "in_general": "The elastic constants, from strained cells in the ground state's own method, give the speeds and the Debye temperature. Cahill's model gives the conductivity of a glass, and Slack's formula a rough one for the crystal, with no scattering calculated and the anharmonicity guessed from Poisson's ratio. In our test on 51 measured crystals, with r²SCAN's elastic constants, Slack's was typically off by a factor of 2.6, either way. The ground state's own program gives the stresses. Our own scripts fit the elastic constants to them, and apply the published formulas."}, "values": {"longitudinal_sound_speed_of_a_polycrystal_in_km/s": 6.24, "shear_sound_speed_of_a_polycrystal_in_km/s": 2.88, "Debye_mean_of_the_sound_speeds_in_km/s": 3.21, "highest_sound_speed_in_any_direction_in_km/s": 6.78, "lowest_sound_speed_in_any_direction_in_km/s": 2.31, "acoustic_impedance_of_a_polycrystal_in_MRayl": 33.5, "Debye_temperature_from_the_elastic_constants_in_K": 430, "least_lattice_thermal_conductivity_at_300_K_by_Cahill's_model_in_W/(m_K)": 1.13, "lattice_thermal_conductivity_at_300_K_by_Slack's_formula_in_W/(m_K)": 7.7}, "structure": {"cell": {"a": 3.195, "c": 7.458}, "sites": [["Mn", "3a", 0, 0, 0], ["O", "3b", 0, 0, 0.5]], "relaxed_in": "rVV10", "starting_structure": "a measured one from the Crystallography Open Database"}, "notes_on_the_results": {"notes": ["Sound, from the elastic constants by VASP's rVV10: in a polycrystal 6.24 km/s lengthwise and 2.88 in shear, from a bulk modulus of 150 GPa, a shear modulus of 44.5 GPa and a density of 5.36 g/cm³. Its acoustic impedance is 33.5 MRayl.", "The three waves' speeds in km/s are 6.73, 3.38 and 2.31 along a; 6.03, 2.53 and 2.53 along c. Over all directions they range from 2.31 to 6.78.", "Debye temperature: 430 K, from a mean speed of 3.21 km/s, which is over the single crystal's directions and weights the slowest waves most.", "Cahill's model gives 1.13 W/(m K) at 300 K for the conductivity that its lattice would have as a glass, which is roughly the least that it could have.", "Slack's formula gives 7.7 W/(m K) at 300 K, for 2 atoms in the primitive cell and a Grüneisen parameter of 2.26, which is only guessed from Poisson's ratio, 0.36. No scattering of phonons was calculated."]}, "run_times": {"this_calculation": ["The learned potential PET-OMat, finite-difference Hessian to precondition DFT's relaxation, 5 runs (4 atoms): 2 s each on 4 vCPUs (AMD EPYC), summing to 10 s.", "VASP, rVV10 relaxation in a fixed cell for the elastic constants, 5 runs (4 atoms, 1,323 k-points, spin-polarised, 1 step): 94 s to 2.8 min each on 16 vCPUs, summing to 10 min.", "Together these used 2.7 vCPU-hours."]}}